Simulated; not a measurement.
{"formula": "Er5Sb3", "space_group": "P6_3/mcm", "property": "magnetic moments under pressure", "method": {"name": "r²SCAN+rVV10, from cells of slightly less and more volume with the shape and atoms relaxed, at 0 K", "program": "our DFT code", "known_error": "In our tests of r²SCAN on three strongly magnetic metals, the net moment's fall with pressure was within 12% of the measured one in two of them, but three times too small in YFe₂, and in 29 crystals whose d ln m/d ln V was 1 or more, another meta-GGA found no magnetic order in half, and typically differed by a factor of two in the rest; none of those tests used our PAW files with 4f in the core."}, "notes": ["The values leave out spin–orbit coupling.", "The remaining notes are on the crystal's structure and ground state.", "Er is calculated as trivalent, with its 4f electrons held in the core, so their moment and levels are left out. Its PAW file is pslibrary's, regenerated with an added f projector that was set by agreement with VASP.", "The ground state's values with spin–orbit coupling are our DFT code's without it, plus the changes that VASP finds in r²SCAN, since our DFT code can't add it with our PAW files that hold 4f electrons in the core."], "caution": "The crystal's structure or ground state is in some doubt; see the notes after the results.", "values": {"log_moment_slope_with_log_volume": null, "hydrostatic_bulk_modulus_GPa": 76.8}, "structure": {"cell": {"a": 8.823, "c": 6.177}, "sites": [["Er", "4d", "1/3", "2/3", 0], ["Er", "6g", 0.2471, 0, 0.25], ["Sb", "6g", 0.6118, 0, 0.25]], "relaxed_in": "r²SCAN+rVV10", "starting_structure": "a calculated one from the Materials Project"}, "ground_state": {"method": "r²SCAN+rVV10", "program": "our DFT code", "energy_above_hull_meV_per_atom": 0, "magnetic_order_without_4f_moments": "ferromagnetic", "kind_of_order_is_decided_in_this_method": false}, "notes_on_the_results": {"notes": ["With 2% less and more volume (steps of 0.02 in ln V), and the shape and atoms relaxed, in the same magnetic order, the pressure changes by +1.60 and −1.47 GPa, which is a bulk modulus of 76.8 GPa. Each 1% of volume changes a by 0.29% and c by 0.42%.", "The remaining notes are on the crystal's structure and ground state.", "The magnetic order is undecided, since a rougher run with opposed spins, which are slight within the atomic spheres, ended near or below parallel spins and wasn't followed up. DFT often gives a metal weak moments, outside its 4f shells, that the real one lacks, so this one's may not be real. In the real crystal, ordered 4f spins can induce such weak moments, and set their order."]}, "run_times": {"this_property": ["Our DFT code, r²SCAN+rVV10 relaxation in a fixed cell, 5 runs (16 atoms, 288 k-points, spin-polarised): from 46 s (1 step) to 97 s (3 steps) on 16 vCPUs (AMD EPYC), summing to 5.8 min."]}}